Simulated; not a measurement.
{"formula": "AgGa2AsSe2", "space_group": "I-4m2", "property": "point defect", "of": {"defect": "Ga vacancy"}, "method": {"name": "r²SCAN+rVV10 supercell at one k-point, searched from several starting structures in PBEsol, corrected for its size, and set against HSE06's band edges", "program": "VASP 6.6.1, with our DFT code for the band edges and the permittivity, and pydefect 0.10.1 for the correction", "known_error": "This sort of defect wasn't checked systematically, but donors' levels deeper than 0.1 eV were 0.4 eV from measured ones on average, and anion vacancies' 0.6 eV; formation energies were 0.5 eV off for Schottky and Frenkel pairs, nearly all in halides, and a like calculation of neutral oxygen vacancies was 0.8 eV off."}, "notes": ["Each charge's spin was chosen at a k-point that splits degenerate levels, and in PBEsol unless another came close there, so a higher one may be the true one. Only the nearest neighbours are listed, so longer bonds may be left out.", "The remaining notes are on the crystal's structure and ground state.", "r²SCAN+rVV10 puts Cu's and Ag's filled d levels too high, so such a compound's gap is typically 0.6 to 1.1 eV too narrow, and can close."], "caution": "Some of these results are doubtful; see the notes after them.", "values": {"stable_charges": null, "transition_levels": null, "formation_energy_with_fermi_level_at_valence_band_top_eV": null, "formation_energy_with_fermi_level_in_mid_gap_eV": null}, "structure": {"cell": {"a": 3.963, "c": 18.236}, "sites": [["Ag", "2a", 0, 0, 0], ["Ga", "4e", 0, 0, 0.3273], ["As", "2c", 0, 0.5, 0.25], ["Se", "4f", 0, 0.5, 0.5946]], "relaxed_in": "r²SCAN+rVV10", "starting_structure": "a calculated one, made by putting other elements into a structure from the Materials Project or the Crystallography Open Database and relaxing it with the learned potential PET-OMat"}, "ground_state": {"method": "r²SCAN+rVV10", "program": "our DFT code", "energy_above_hull_meV_per_atom": 24, "magnetic_order": "none"}, "notes_on_the_results": {"notes": ["Charges from +3 to −3 were calculated, in a supercell of 54 atoms whose images lie 11.9 Å apart. There, at one mean-value k-point, away from Γ, VASP relaxed 41 defect structures with PBEsol, and then, with r²SCAN+rVV10, the best at each charge that the defect held. A relaxation stops, often at its first step in the second functional, once it is predicted to gain under 4 meV more in the first or 8 meV in the second, and that gain is counted. One that runs out of steps may have up to 50 meV left. The size correction (after Kumagai and Oba) uses a static permittivity of 9.8 to 11.4 by axis, from our DFT code's perturbation theory with r²SCAN. That functional gives this crystal a direct gap of only 0.40 eV, so the permittivity is a rough one, from a coarse k-mesh that avoids the points of high symmetry.", "The band edges are HSE06's, by our DFT code, 0.9 eV apart. Aligned by the mean electrostatic potential, HSE06's valence-band top lies 0.29 eV below r²SCAN+rVV10's, and its conduction-band bottom 0.28 eV above r²SCAN+rVV10's, whose gap is 0.34 eV with the supercell's settings. Unless it is said below, a deep level stays put while those edges move, so its depth changes by that edge's shift.", "The defect's levels aren't settled, since at a charge of +1 the whole cell rearranged. Started from the same rearrangement, the perfect supercell gains nothing that matters in PBEsol, so the rearrangement is the defect's own, and reaches too far for this cell.", "The study goes on without counting those runs of the defect, so none of the numbers below is settled. As the Fermi level rises through the gap, the defect's charge goes from +1 to −1, then −2, then −3. (+1/−1) isn't settled: at a charge of 0, a further hole may well be held like the one before it, but this method can't show by how much. Whatever that state's energy, the charges +1 and −1 cross 0.13 eV above the valence-band top and 0.78 eV below the conduction-band bottom, so the acceptor level is at least that deep. The charge of +1 may not be stable at all, since the state at a charge of 0 may lie lower. (−1/−2) lies 0.58 eV above the valence-band top and 0.33 eV below the conduction-band bottom. (−2/−3) lies 0.77 eV above the valence-band top and 0.14 eV below the conduction-band bottom. At a charge of −1 and −2 the hole has a wide orbital made of the band's own states, so that hole's energy is counted from the valence-band top, and moves with it from r²SCAN to HSE06. But one of the defect's orbitals is on the border between those that move with their band edge and those that don't, which leaves its formation energy unsettled.", "At a charge of −3, its 2 nearest As (at first 2.43 Å away) move about 0.35 Å inwards, and its 2 nearest Se (at first 2.44 Å away) move about 0.2 Å inwards. At a charge of −2, with one unpaired electron and 43% of the atoms' spin on two As and two Se, its 2 nearest As (at first 2.43 Å away) move about 0.3 Å inwards, and its 2 nearest Se (at first 2.44 Å away) move by 0.1 to 0.4 Å inwards. At a charge of −1, with two unpaired electrons and 42% of the atoms' spin on three Se and two As, its 2 nearest As (at first 2.43 Å away) move about 0.3 Å inwards, and its 2 nearest Se (at first 2.44 Å away) move by 0.1 to 0.4 Å inwards. At a charge of +1, one Se atom nearby moves 1.8 Å towards the site, and then has 2 As at 2.49 Å and 1 Ga at 2.78 Å.", "Formation energy, not settled: 2.23 eV with the Fermi level in mid-gap (2.42 eV at the valence-band top and 1.30 eV at the conduction-band bottom), under the conditions of growth that favour the defect most, with a chemical potential, counted from the element at 0 K, of −0.88 eV for Ga, in equilibrium with elemental As and solid GaAs from the Materials Project. Under the conditions that favour it least, it costs 0.12 eV more. These energies put the crystal 24 meV per atom above its competing phases of other formulas, which is within the functional's error, so it is taken as level with them, which narrows the chemical potentials' range or fixes them.", "At a charge of −2 the defect can capture a hole from the valence-band top, which frees 0.58 eV. Its luminescence isn't settled, since its levels aren't, so these numbers are only for information. The atoms then move, by 1.9 amu^½ Å in mass-weighted distance, and give 0.07 eV to phonons, so the emission peaks at 0.51 eV. Of that relaxation, 0.04 eV is the correction for the cell's size, mostly for the ions' polarisation beyond it. The motion and its forces are only those within the cell. They relax too little within the cell for the phonons' energy to be told from noise, but by a classical estimate the band is 0.14 eV wide at half its height at 300 K. As it came, that energy is 18 meV, for a Huang–Rhys factor of 3.9, which is only for information. The two states' parabolas cross 0.91 eV up, which is the classical barrier to capture without light. Any error in HSE06's gap passes into these energies.", "At a charge of +1 and 0 at least one starting structure didn't settle, or rearranged the whole cell, and is left out. At a charge of −1 or above, the vacancy's holes can bond the anions around it in many ways. So further starting structures brought those anions together, or moved one towards the empty site. The most promising new structures, if any, were also relaxed in r²SCAN+rVV10, and count where it finds them clearly lower. A still lower one isn't ruled out. That near the conduction-band bottom, and at so high a charge, (−2/−3) may not lie in the gap at all, given the error of the correction for the cell's size.", "These further numbers aren't settled. Another state at a charge of +1 isn't counted, since the whole cell rearranged. If it is counted, then by r²SCAN+rVV10's own states, at +2, +1, 0, −1, −2 and −3, (0/−1) lies 0.22 eV inside the valence band, and (+1/−1) lies 0.26 eV above the valence-band top. A carrier in a wide orbital is counted from its band edge there, and moves with it from r²SCAN to HSE06. The energy of so spread a hole depends on the cell. At its one k-point, the perfect crystal's highest filled level lies 0.28 eV below the valence-band top."]}, "run_times": {"this_property": ["Our DFT code, r²SCAN single point, 2 runs (6 atoms): 11 s (256 k-points) and 16 s (64 k-points) on 4 vCPUs.", "Our DFT code, r²SCAN single point with band energies, 4 runs (6 atoms): from 9 s (243 k-points, bands at 3 k-points) to 15 s (243 k-points, bands at 87 k-points) on 4 vCPUs, summing to 43 s.", "Our DFT code, HSE06 single point, 2 runs (6 atoms, 147 k-points): 32 to 40 s each on 16 vCPUs (AMD EPYC).", "Our DFT code, r²SCAN DFPT permittivity and Born charges with their ground state (6 atoms, 64 k-points): 4.3 min on 4 vCPUs (AMD EPYC).", "Our DFT code, r²SCAN DFPT Γ-point phonons with their ground state (6 atoms, 64 k-points): 12 min on 4 vCPUs (AMD EPYC).", "pydefect, finite-size charge corrections, 49 runs: 2 to 4 s each on 4 vCPUs (AMD EPYC), summing to 2.2 min.", "Its runs, timed or not, include those on the perfect crystal, and any on an element, but not those behind its hull of competing phases."]}}